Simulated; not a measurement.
{"formula": "V5Mn4Fe", "space_group": "P4/mmm", "property": "magnetic ground state among collinear orders", "method": {"name": "r²SCAN", "program": "dft", "known_error": "On metals of V to Ni other than oxides and halides in our tests, it told rightly whether a magnet has a net moment or is an antiferromagnet in 82 of 96, made strong magnets' net moments 14% too large on average, and gave moments to 13 of 22 that have no magnetic order. Its competing phases and elements may have used any of our builds. Put on one zero, their energies agreed within 0.13 meV per atom in nine of ten, but about one magnetic run in fifty ended in another state."}, "notes": ["The moments are spins alone, and a site's is that within a sphere whose radius is about 0.4 of its atom's shortest bond.", "A label such as V1 counts that element's sites, in the structure's order.", "The polarisation is averaged over about 0.1 eV.", "Moments that are too large can reverse the polarisation's sign, as they do in iron.", "r²SCAN puts the magnetic metals Cr, Fe and Co too low in energy beside many of their compounds, so one that has been made can seem unstable, most of all where that element is among its competing phases.", "In our tests r²SCAN made most magnetic metals' net moments too large, a few by over half. A weak moment can be several times too large, and even a large one may not be real.", "r²SCAN's large moments on V made several metals' volumes over 5% too large in our tests."], "caution": "Some of these results are doubtful; see the notes after them.", "structure": {"cell": {"a": 2.973, "c": 14.997}, "sites": [["V", "1a", 0, 0, 0], ["V", "2g", 0, 0, 0.2003], ["V", "2g", 0, 0, 0.4017], ["Mn", "2h", 0.5, 0.5, 0.0998], ["Mn", "2h", 0.5, 0.5, 0.2993], ["Fe", "1d", 0.5, 0.5, 0.5]], "relaxed_in": "r²SCAN", "starting_structure": "a calculated one from the Open Quantum Materials Database"}, "values": {"magnetic_order": "ferrimagnetic", "kind_of_order_is_decided_in_this_method": true, "net_moment_μB_per_formula_unit": 1.68, "magnetisation_T": 0.15, "site_moments_μB": {"V1": -2.0, "V2": -1.99, "V3": -1.85, "Mn1": 2.69, "Mn2": 2.82, "Fe": 2.62}, "spin_polarisation_at_fermi_level_percent": 3, "list_of_orders": [{"order": "the ground state's order (spins opposed in all of the Fe–V3 pairs at 2.57 Å, all of the Mn2–V2 pairs at 2.57 Å, all of the Mn1–V1 pairs at 2.58 Å and none of the Fe–Fe pairs at 2.97 Å)", "energy_meV_per_magnetic_atom": 0}, {"order": "spins opposed in half of the Fe–V3 pairs at 2.57 Å, all of the Mn2–V2 pairs at 2.57 Å and none of the Fe–Fe pairs at 2.97 Å (0.8 to 1.9 μB on only 4/5 of the V)", "energy_meV_per_magnetic_atom": 121}, {"order": "spins opposed in half of the Fe–V3 pairs at 2.57 Å, all of the Mn2–V2 pairs at 2.57 Å, all of the Mn1–V1 pairs at 2.58 Å and none of the Fe–Fe pairs at 2.97 Å (0.6 to 1.9 μB on only 4/5 of the V)", "energy_meV_per_magnetic_atom": 125}]}, "ground_state": {"method": "r²SCAN", "program": "dft", "energy_above_hull_meV_per_atom": 6}, "notes_on_the_results": {"notes": ["By their coarse meshes of k-points, the list's energies can be several meV off.", "Spins are opposed in all of the Fe–V3 pairs at 2.57 Å and in all of the Mn2–V2 pairs at 2.57 Å.", "This is the lowest state found from 89 collinear starts. The list's distances and energies, per V or Mn or Fe atom, are from rougher runs with fewer k-points, on the structure relaxed from parallel spins. Some spins of a parallel start turned over by themselves, so there is no relaxed parallel state to compare with. The list leaves out further states, from +142 up."]}}